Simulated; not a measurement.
{"material": "amorphous SiO₂/largely crystalline HfO₂ with an oxide layer of 75% Ba and 25% V", "family": "dipole layers between amorphous silica and largely crystalline hafnia", "design": {"dopant": "V", "codopant": "Ba", "share": 75}, "added_cations_1e14_per_cm2": {"Ba": 5.44, "V": 1.81}, "method": "Learned potentials made this structure. NEP89 quenched the two films, and PET-MAD relaxed them, and then, with every mass set to 25 u, melted the middle of the stack at 5000 K, held it at 3200 K for 4.5 ps, cooled it to 1400 K in 9 ps and then to 100 K, and relaxed it. r²SCAN at 500 eV (PAW, Γ point, dipole correction) then relaxed it for up to 12 steps, towards 0.12 eV/Å. Atoms tagged 0 stayed where the potentials put them, and those tagged 2 moved as one body. The undoped stacks' and crystalline oxides' values were calculated beforehand in the DFT code, with the same PAW files. A threshold shift is the vacuum step of a blank, which is the same stack with a layer of HfO₂, less this stack's.", "check_against_measurements": "This method missed its check: for six elements, differences between mean shifts were 0.32 V off, where 0.25 was allowed and predicting no change gives 0.44. That supports a large change's direction, and not its size. The other quantities are unchecked. No measured shift was compared for Ba. No measured shift was compared for V.", "limits": "There is no silicon channel, gate metal or fixed charge, and the layer was put at the interface by hand. The potentials have no explicit long-range electrostatics. PET-MAD's energies favour large dipoles more than r²SCAN's do, so it probably exaggerates differences between layers. The slab's free faces can set its gap. The melt's height is fixed by an assumed volume for each oxide, which the added thickness mostly repeats.", "note": "This is one small glass. Its step scatters from glass to glass by 0.6 to 1.2 V, depending on the layer, so only the mean of many is a prediction. A state's shares are as the DFT code divides it among the atoms, and another division would give other shares.", "zero_of_the_shifts": "The blank only adds HfO₂ to HfO₂, which should shift nothing, yet its vacuum step lies 0.26 ± 0.05 V from that of the stack with no layer, for an unknown cause. So the zero of these shifts is unsure by about that much, and those from the blank were mostly more negative than the measured ones.", "threshold_shift_of_all_cells_V": {"mean": -1.229, "standard_error": 0.091, "cells": 128, "mean_from_the_stack_with_no_layer": -0.965}, "r2SCAN": {"vacuum_step_hafnia_less_silica_eV": 0.508, "slab_gap_eV": 1.871, "highest_filled_state_shares": {"O": 0.95, "Si": 0.0, "Hf": 0.05, "Ba": 0.0, "V": 0.0}, "lowest_empty_state_shares": {"O": 0.27, "Si": 0.01, "Hf": 0.02, "Ba": 0.01, "V": 0.7}, "threshold_shift_V": -2.203, "largest_force_left_eV_per_angstrom": 1.44, "dopants": {"Ba": {"effective_coordination_number": 5.26, "oxygen_bond_angstrom": 2.708, "share_of_its_oxygens_on_Si": 0.63, "share_of_its_oxygens_on_Hf": 0.37}, "V": {"effective_coordination_number": 4.3, "oxygen_bond_angstrom": 1.767, "share_of_its_oxygens_on_Si": 0.2, "share_of_its_oxygens_on_Hf": 0.7}}, "Si_O_Si_bridges": 43, "oxygens_on_one_Si": 10, "O_O_bonds": 0}, "structure_from_the_learned_potentials": {"cell_angstrom": [10.5, 10.5, 30.0], "elements": "O O O O O Si Si O O O O O O O Si O O Si O O O Si Si Si Si O O Si O O O Si O Si O O O O O O O Si O O O Si O Si O O Si Si O O Si O Si O O Si Si O O O Si O Si O O Si O Si O O O O Hf Hf O Hf Hf O O O O O O O O Hf O O Hf Hf O Hf O Hf Hf O O O Hf O Hf Hf O Hf O Hf O O O O Hf O Hf Hf O Hf O Hf O Hf O O O O O O O O O O O O O O O Hf Hf Hf O O Ba Ba O Ba O O O V O O O Ba O V O O O Ba Ba", "tags": "0001000011000001111000010111010011111001001001101011111011010011100111102112122122111112222121222111112112221121221212221112111222121122212121121111111111111111111", "positions_angstrom": [[8.595, 2.858, 5.31], [7.49, 2.323, 7.62], [4.572, 2.184, 7.904], [5.025, 5.651, 13.059], [8.938, 7.068, 8.561], [7.246, 3.088, 6.211], [4.482, 1.883, 6.315], [7.182, 4.684, 6.493], [7.155, 3.044, 11.54], [4.276, 10.076, 10.281], [0.291, 10.341, 7.974], [3.583, 8.041, 5.858], [9.866, 8.601, 6.268], [5.073, 6.066, 6.422], [10.054, 2.414, 5.912], [9.43, 4.033, 12.226], [4.576, 3.087, 13.857], [3.858, 2.541, 9.319], [2.635, 1.377, 9.315], [5.875, 2.416, 5.631], [7.478, 7.368, 6.46], [3.532, 6.531, 6.462], [8.811, 2.454, 8.542], [4.325, 7.061, 12.642], [6.568, 6.095, 6.996], [8.914, 3.681, 9.586], [1.77, 9.601, 10.3], [3.462, 1.888, 13.819], [2.935, 6.519, 7.982], [3.349, 4.093, 9.715], [10.207, 0.818, 5.574], [3.209, 9.513, 6.445], [6.122, 4.693, 15.237], [0.532, 9.352, 11.307], [0.337, 10.425, 12.452], [2.001, 2.416, 13.448], [9.051, 1.156, 9.493], [2.65, 5.409, 5.648], [6.499, 6.269, 8.618], [4.819, 2.089, 10.54], [4.184, 0.282, 6.07], [2.167, 3.931, 6.189], [1.336, 5.838, 10.017], [8.343, 9.506, 8.087], [10.048, 2.59, 7.522], [7.676, 6.79, 9.625], [4.08, 0.817, 12.71], [9.527, 10.202, 8.984], [7.984, 5.713, 10.816], [0.786, 3.398, 5.486], [4.808, 4.608, 14.304], [2.834, 6.685, 15.132], [9.764, 9.316, 10.289], [3.257, 6.891, 11.423], [1.684, 6.466, 11.548], [2.064, 4.099, 7.824], [2.93, 10.218, 9.405], [3.448, 7.594, 13.917], [1.741, 9.798, 5.85], [8.263, 4.055, 11.092], [8.673, 8.107, 7.292], [3.147, 9.31, 8.048], [0.735, 7.794, 11.835], [5.431, 8.145, 12.293], [6.799, 8.866, 11.782], [3.262, 2.797, 5.784], [2.335, 5.307, 8.894], [7.166, 8.139, 10.361], [6.375, 10.491, 11.605], [4.903, 0.659, 11.317], [1.328, 5.372, 12.616], [0.245, 10.005, 6.384], [3.974, 2.732, 24.624], [5.13, 0.885, 19.019], [9.535, 0.132, 16.029], [1.532, 2.732, 24.684], [8.958, 1.009, 20.433], [2.682, 4.481, 24.258], [9.182, 7.981, 22.67], [1.107, 9.656, 19.229], [0.093, 6.23, 23.16], [9.223, 9.736, 24.62], [5.039, 6.295, 21.054], [10.299, 4.61, 19.143], [2.256, 9.663, 17.379], [2.612, 1.434, 18.662], [3.306, 1.159, 15.262], [9.222, 2.735, 24.622], [6.781, 2.733, 24.677], [2.681, 0.981, 24.257], [6.462, 0.984, 22.859], [7.981, 6.349, 20.177], [7.928, 4.483, 24.251], [3.836, 4.516, 20.509], [1.532, 9.729, 24.683], [0.095, 2.733, 23.154], [9.184, 0.989, 22.666], [1.179, 2.886, 19.258], [3.815, 1.008, 20.565], [4.984, 9.683, 21.112], [7.646, 3.956, 17.731], [10.399, 9.78, 21.012], [2.681, 7.98, 24.26], [7.978, 9.665, 20.237], [1.164, 6.205, 19.502], [5.343, 6.233, 23.15], [6.457, 4.484, 22.86], [7.928, 7.982, 24.252], [4.87, 8.152, 18.752], [9.327, 1.678, 17.116], [3.934, 0.984, 22.672], [10.38, 7.981, 19.066], [6.781, 6.234, 24.675], [3.974, 9.736, 24.629], [9.017, 7.995, 20.617], [3.933, 7.987, 22.673], [3.911, 7.941, 20.623], [7.931, 0.984, 24.249], [1.21, 0.982, 22.868], [0.097, 9.731, 23.153], [10.379, 6.266, 21.096], [8.895, 4.616, 20.551], [2.312, 4.594, 18.942], [5.344, 2.733, 23.151], [2.444, 7.807, 18.93], [5.424, 2.376, 17.03], [10.355, 2.647, 20.917], [1.208, 4.484, 22.872], [1.534, 6.23, 24.69], [3.977, 6.233, 24.626], [2.564, 9.817, 20.503], [6.782, 9.734, 24.678], [2.551, 6.245, 20.893], [7.91, 1.263, 18.496], [9.179, 4.489, 22.667], [3.93, 4.487, 22.67], [9.223, 6.232, 24.631], [2.61, 2.774, 20.757], [1.21, 7.977, 22.871], [6.2, 2.714, 18.991], [5.343, 9.734, 23.154], [3.997, 1.115, 17.208], [5.149, 2.657, 20.984], [6.459, 7.984, 22.861], [1.04, 3.002, 11.244], [8.251, 1.293, 13.061], [1.27, 6.829, 15.26], [7.014, 9.397, 17.924], [8.47, 2.77, 15.482], [3.641, 7.189, 16.468], [7.82, 2.898, 20.393], [3.654, 8.496, 17.567], [0.502, 2.73, 17.216], [4.691, 9.704, 16.788], [10.41, 0.858, 18.936], [1.19, 9.878, 14.9], [8.711, 5.434, 15.696], [7.644, 4.216, 16.075], [5.113, 4.327, 19.039], [3.402, 5.137, 15.008], [7.982, 8.826, 12.829], [9.176, 6.571, 13.296], [0.773, 4.153, 15.108]]}, "structure_after_r2SCAN": {"cell_angstrom": [10.5, 10.5, 30.0], "elements": "O O O O O Si Si O O O O O O O Si O O Si O O O Si Si Si Si O O Si O O O Si O Si O O O O O O O Si O O O Si O Si O O Si Si O O Si O Si O O Si Si O O O Si O Si O O Si O Si O O O O Hf Hf O Hf Hf O O O O O O O O Hf O O Hf Hf O Hf O Hf Hf O O O Hf O Hf Hf O Hf O Hf O O O O Hf O Hf Hf O Hf O Hf O Hf O O O O O O O O O O O O O O O Hf Hf Hf O O Ba Ba O Ba O O O V O O O Ba O V O O O Ba Ba", "tags": "0001000011000001111000010111010011111001001001101011111011010011100111102112122122111112222121222111112112221121221212221112111222121122212121121111111111111111111", "positions_angstrom": [[8.595, 2.858, 5.31], [7.49, 2.323, 7.62], [4.572, 2.184, 7.904], [5.601, 5.918, 12.98], [8.938, 7.068, 8.561], [7.246, 3.088, 6.211], [4.482, 1.883, 6.315], [7.182, 4.684, 6.493], [7.369, 2.937, 11.524], [4.456, 10.154, 10.176], [0.291, 10.341, 7.974], [3.583, 8.041, 5.858], [9.866, 8.601, 6.268], [5.073, 6.066, 6.422], [10.054, 2.414, 5.912], [9.661, 3.998, 12.006], [5.135, 3.331, 13.425], [3.904, 2.567, 9.32], [2.703, 1.387, 9.386], [5.875, 2.416, 5.631], [7.478, 7.368, 6.46], [3.532, 6.531, 6.462], [8.811, 2.454, 8.542], [4.572, 7.169, 12.738], [6.568, 6.095, 6.996], [8.886, 3.743, 9.46], [1.936, 9.561, 10.33], [4.181, 2.08, 13.75], [2.935, 6.519, 7.982], [3.38, 4.108, 9.704], [10.207, 0.818, 5.574], [3.209, 9.513, 6.445], [7.174, 4.566, 14.684], [0.665, 9.387, 11.317], [0.556, 10.54, 12.411], [2.621, 2.396, 13.683], [9.034, 1.152, 9.48], [2.65, 5.409, 5.648], [6.499, 6.269, 8.618], [4.99, 2.17, 10.444], [4.184, 0.282, 6.07], [2.167, 3.931, 6.189], [1.476, 5.902, 10.103], [8.343, 9.506, 8.087], [10.048, 2.59, 7.522], [7.697, 6.738, 9.63], [4.494, 0.885, 12.626], [9.527, 10.202, 8.984], [7.994, 5.631, 10.784], [0.786, 3.398, 5.486], [5.681, 4.693, 14.108], [4.001, 6.632, 15.59], [9.882, 9.358, 10.301], [3.434, 6.917, 11.602], [1.837, 6.517, 11.645], [2.064, 4.099, 7.824], [3.041, 10.23, 9.416], [3.751, 7.486, 14.124], [1.741, 9.798, 5.85], [8.4, 3.995, 11.008], [8.673, 8.107, 7.292], [3.147, 9.31, 8.048], [0.872, 7.844, 11.894], [5.444, 8.457, 12.347], [6.919, 8.931, 11.779], [3.262, 2.797, 5.784], [2.335, 5.307, 8.894], [7.239, 8.052, 10.44], [6.659, 10.536, 11.364], [5.19, 0.722, 11.165], [1.471, 5.437, 12.732], [0.245, 10.005, 6.384], [5.527, 2.887, 24.335], [6.653, 1.154, 18.65], [10.8, -0.01, 16.072], [3.085, 2.886, 24.396], [10.492, 1.098, 20.223], [4.235, 4.636, 23.97], [10.735, 8.135, 22.381], [2.58, 9.768, 18.946], [1.646, 6.385, 22.871], [10.776, 9.891, 24.332], [6.552, 6.459, 20.724], [11.787, 4.757, 18.752], [3.64, 9.755, 17.032], [4.138, 1.65, 18.283], [4.545, 1.442, 15.159], [10.775, 2.89, 24.334], [8.334, 2.888, 24.389], [4.234, 1.135, 23.969], [8.014, 1.138, 22.571], [9.502, 6.458, 19.926], [9.481, 4.637, 23.963], [5.301, 4.668, 20.21], [3.085, 9.884, 24.394], [1.648, 2.887, 22.866], [10.737, 1.144, 22.378], [2.676, 3.015, 18.952], [5.349, 1.138, 20.288], [6.493, 9.873, 20.794], [9.051, 3.972, 17.554], [11.912, 9.911, 20.736], [4.234, 8.134, 23.972], [9.494, 9.773, 20.014], [2.674, 6.357, 19.063], [6.896, 6.388, 22.861], [8.01, 4.638, 22.572], [9.481, 8.137, 23.964], [6.318, 8.453, 18.467], [10.68, 1.688, 16.934], [5.487, 1.138, 22.384], [11.848, 8.134, 18.767], [8.334, 6.388, 24.387], [5.527, 9.89, 24.341], [10.536, 8.101, 20.348], [5.486, 8.142, 22.384], [5.42, 8.072, 20.324], [9.484, 1.138, 23.961], [2.763, 1.137, 22.58], [1.65, 9.885, 22.865], [11.946, 6.386, 20.766], [10.482, 4.769, 20.275], [3.804, 4.697, 18.625], [6.897, 2.887, 22.862], [3.975, 8.026, 18.678], [7.044, 2.716, 16.537], [11.881, 2.805, 20.614], [2.761, 4.638, 22.584], [3.087, 6.385, 24.402], [5.53, 6.388, 24.338], [4.048, 10.052, 20.183], [8.335, 9.888, 24.389], [4.058, 6.377, 20.504], [9.361, 1.377, 18.375], [10.732, 4.643, 22.379], [5.483, 4.642, 22.382], [10.776, 6.387, 24.343], [4.137, 2.886, 20.457], [2.762, 8.132, 22.583], [7.761, 2.899, 18.893], [6.896, 9.888, 22.866], [5.544, 1.462, 16.921], [6.699, 2.803, 20.721], [8.012, 8.139, 22.572], [1.378, 2.994, 11.608], [8.566, 1.289, 13.022], [2.666, 6.591, 16.494], [8.492, 9.545, 17.706], [9.67, 2.674, 15.31], [5.312, 7.404, 16.216], [9.339, 3.087, 20.205], [5.127, 8.774, 17.258], [1.855, 2.74, 16.96], [6.132, 10.05, 16.498], [11.88, 0.957, 18.689], [2.335, 10.063, 14.723], [9.44, 5.278, 15.441], [8.56, 3.914, 15.962], [6.551, 4.411, 18.717], [4.499, 5.128, 15.186], [8.085, 8.901, 12.846], [9.072, 6.407, 13.246], [1.525, 4.544, 15.362]]}, "run_times": ["melt and quench of 2 cells with the learned potential PET-MAD, 64 runs (163 atoms): 2,195 to 5,053 s each on 4 vCPUs (AMD EPYC, Intel Xeon).", "r²SCAN relaxation, 128 runs (163 atoms): 127 to 901 s each on 16 vCPUs (AMD EPYC, Intel Xeon).", "HSE06 single point, 4 runs (163 atoms): 440 to 866 s each on 16 vCPUs (AMD EPYC, Intel Xeon)."]}